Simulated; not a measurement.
{"formula": "BaSr2MgO", "space_group": "P4/mmm", "property": "electric field gradients and quadrupole couplings", "method": {"name": "r²SCAN+rVV10", "program": "dft", "known_error": "In our tests on 74 crystals, 83 quadrupole couplings of various elements lay typically 10% from the measured ones, and within 25% four times in five, though small ones can be far off."}, "notes": ["The gradients are for atoms at rest. Vzz is the tensor's principal value of largest size. A coupling is the size of eQVzz/h, for the isotope's tabulated quadrupole moment Q (Stone, IAEA, INDC(NDS)-0833, 2021)."], "caution": "Some of these results are doubtful; see the notes after them.", "values": {"sites": {"Ba": {"Vzz_1e21_V_per_m2": -7.14, "asymmetry": 0.0, "isotope": "137Ba", "quadrupole_coupling_size_MHz": 40.7, "highest_NQR_line_MHz": 20.4}, "Sr": {"Vzz_1e21_V_per_m2": -10.4, "asymmetry": 0.1, "isotope": "87Sr", "quadrupole_coupling_size_MHz": 76.7, "highest_NQR_line_MHz": 12.8}, "Mg": {"Vzz_1e21_V_per_m2": -1.64, "asymmetry": 0.0, "Vzz_axis": "along c", "isotope": "25Mg", "quadrupole_coupling_size_MHz": 7.91, "highest_NQR_line_MHz": 2.37}, "O": {"Vzz_1e21_V_per_m2": 0.78, "asymmetry": 0.0, "isotope": "17O", "quadrupole_coupling_size_MHz": 0.484, "highest_NQR_line_MHz": 0.145}}}, "structure": {"cell": {"a": 5.183, "c": 5.778}, "sites": [["Ba", "1a", 0, 0, 0], ["Sr", "2e", 0, 0.5, 0.5], ["Mg", "1c", 0.5, 0.5, 0], ["O", "1b", 0, 0, 0.5]], "relaxed_in": "r²SCAN+rVV10", "starting_structure": "a calculated one from the Alexandria database"}, "ground_state": {"method": "r²SCAN+rVV10", "program": "dft", "energy_above_hull_meV_per_atom": 90, "magnetic_order": "none"}, "notes_on_the_results": {"notes": ["At Ba, Sr and O, a coarser mesh of k-points may change the gradient by up to a quarter, or by 0.04 × 10²¹ V/m² where it is small."]}, "run_times": {"this_property": ["r²SCAN+rVV10 single point with electric field gradients (5 atoms, 2,420 k-points): 8 s on 16 vCPUs (AMD EPYC).", "r²SCAN+rVV10 single point with electric field gradients (5 atoms, 1,152 k-points): 10 s on 4 vCPUs (AMD EPYC).", "Together these used 2.8 vCPU-minutes."]}}